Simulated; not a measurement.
{"formula": "Pu5Pb4", "space_group": "P6_3/mcm", "property": "orbital make-up of the electronic states", "method": {"name": "r²SCAN, with Löwdin's projections of the states", "program": "our DFT code", "known_error": "In our tests on 61 crystals, our DFT code and VASP agreed within 0.05 eV on a centre and 1 point on a share nine times in ten, but another choice of orbitals often changes a share by 10 to 60% of itself, and typically moves a centre by 0.1 eV, or by 0.3 for an early metal's d and 0.7 for a metal's p."}, "notes": ["Our DFT code projects the states on free atoms' orbitals, made orthogonal by Löwdin's method, and our own script averages over energy, so counts and shares are approximate.", "A shell's centre is the mean energy of the middle 80% of its filled states, over all its element's atoms, and its marks are the means around their 10% and 90% points. Its count includes its share of the bonds, so a formally empty shell has one too.", "Energies are from the Fermi level, and states are counted down to −12 eV, or −17 for Pu 6d, Pb 6s and Pb 6p. A shell may have gaps between its marks, so its centre is a mean and needn't be a level. Weight in a distant band can pull a mark far out, and the centre too.", "In reality the 5f states of Pu are much changed by spin–orbit coupling and by correlation, which are left out, so their figures are only a rough guide.", "Densities of states are of both spins, and are converged to about 5%, except beside narrow peaks and in dips. Those at the Fermi level are averaged over about 0.1 eV, so beside a steep edge they take in its tail.", "The rest of the states lies in shells that aren't named, such as most elements' outer s, or in no orbital, as between the atoms. Most metals' empty p shells aren't projected on, so their neighbours' counts and shares take in part of that weight.", "The d shell of Pu is wide enough to take in part of the neighbours' states, so its weight in the filled states and at the Fermi level can be too high.", "These states are calculated without spin–orbit coupling, which would split Pb 6p.", "The remaining notes are on the crystal's structure and ground state.", "A partly filled 5f shell has several states in r²SCAN, and a calculation can end in one that is up to 0.1 eV per atom above the lowest, with another gap and another ranking of the magnetic orders. In our tests, r²SCAN's volumes for metals with moments on plutonium ran from 6% too small to 10% too large.", "The ground state's moments on plutonium are the spins alone, without the orbital moments that spin–orbit coupling brings. The real moments on plutonium, and their order, may be quite different, and in many such metals they vanish.", "DFT can miss strong correlation in the 5f bands of plutonium, so the real states at the Fermi level may be quite different.", "r²SCAN can give a metal moments that are too large, or that the real one lacks, and can choose the wrong order."], "caution": "The crystal's structure or ground state is in some doubt; see the notes after the results.", "values": {"filled_shells": {"Pu 6d": {"electrons_per_atom": 2.2, "centre_eV": -2.44, "lower_mark_eV": -8.4, "upper_mark_eV": -0.6}, "Pu 5f": {"electrons_per_atom": 5.4, "centre_eV": -1.08, "lower_mark_eV": -1.7, "upper_mark_eV": -0.4}, "Pb 6s": {"electrons_per_atom": 1.3, "centre_eV": -8.63, "lower_mark_eV": -9.6, "upper_mark_eV": -6.6}, "Pb 6p": {"electrons_per_atom": 2.4, "centre_eV": -1.93, "lower_mark_eV": -3.7, "upper_mark_eV": -0.7}}, "states_at_the_fermi_level_per_eV_per_atom": 1.26, "mean_states_per_eV_per_atom_in_ranges_from_the_fermi_level": {"−1.5 to 0 eV": 2.34, "−0.3 to 0 eV": 0.84, "0 to 0.3 eV": 2.11, "0 to 1.5 eV": 1.2}, "shares_at_the_fermi_level_percent": {"Pu 5f": 79, "Pu 6d": 10, "Pb 6p": 9, "the rest": 1}, "states_at_the_fermi_level_per_eV_per_atom_of_its_element": {"Pu 6d": 0.23, "Pu 5f": 1.79, "Pb 6s": 0.01, "Pb 6p": 0.26}}, "structure": {"cell": {"a": 9.573, "c": 6.592}, "sites": [["Pu", "4d", "1/3", "2/3", 0], ["Pu", "6g", 0.2979, 0, 0.25], ["Pb", "2b", 0, 0, 0], ["Pb", "6g", 0.6349, 0, 0.25]], "relaxed_in": "r²SCAN", "starting_structure": "a calculated one from the Open Quantum Materials Database"}, "ground_state": {"method": "r²SCAN", "program": "our DFT code", "energy_above_hull_meV_per_atom": 0, "magnetic_order": "ferromagnetic"}, "notes_on_the_results": {"notes": ["Within 1.5 eV of the Fermi level the density of states, per eV and atom and averaged over about 0.1 eV, is highest (4.26) at −1.30 eV. It stays above half of that from −1.53 to −0.58 eV, which reaches beyond those 1.5 eV. Within 1.5 eV of the Fermi level it is lowest (0.44) at +1.00 eV.", "The remaining notes are on the crystal's structure and ground state.", "Learned potentials relaxed some other structures of this formula and put them higher, and DFT didn't calculate them, so one may still be lower."]}, "run_times": {"this_property": ["Our DFT code, r²SCAN single point with density of states (18 atoms, 150 k-points, 640-point k-mesh for the density of states, spin-polarised): 2.2 min on 16 vCPUs (AMD EPYC)."]}}